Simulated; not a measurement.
{"film": "amorphous TiO₂", "guest": "Cr", "method": "Plane-wave PAW DFT in our DFT code, at Γ, in fixed periodic cells with one added atom of the guest. Many starts were proposed by a learned potential, and r²SCAN found every structure here, with a cutoff of 330 eV, coarse grids and a held total spin. Energies are single points at those structures, with a free spin and the program's search for lower electronic states, in r²SCAN, r²SCAN+rVV10 and PBEsol at 570 eV, and in HSE06 and DD-PBE0 at 510 eV. (The cutoffs are smooth, and the program's warnings quote their upper ends, 10% higher.) Another method may prefer another site, spin or path than r²SCAN's. DD-PBE0 is PBE0 with 1/ε∞ of exact exchange, here 0.18. A full shell with a wide gap was tested for a magnetic state only in r²SCAN. There is no spin–orbit coupling, and no thermal or zero-point term. A cell's highest filled and lowest empty Kohn–Sham levels are given where they lie at the guest, shifted for its images, which can put them outside the gap.", "cells": "The film is modelled by 6 periodic cells, with no surface, which were chosen from 8 for a low energy and a wide gap. First the learned potential PET-MAD-S 1.6 quenched them from the melt at a median rate of about 50 K/ps, with springs to keep hot anions from pairing. r²SCAN, in an earlier build of our DFT code, then aged each by keeping whichever of over 100 local disturbances lowered it, and r²SCAN+rVV10 relaxed it to zero stress. This record uses 3 of them.", "check_against_measurements": "We found no measured energy of solution or charge level to check these against. Ten ions' bonds in silica, two silicate glasses and As₂Se₃ were a mean of 3.7% from those in X-ray absorption, and mostly too long, which missed our mark of 3%. The measured ions have compensating charges nearby, which these lack, and six are in a glass of another composition.", "known_errors": "Cells scatter by a median 0.14 eV, and in 10 trials another seed's first search moved the stablest energy by a mean of 0.15 eV (each about 6% of a typical one), and at worst by 0.65 eV. In cells four times as large, 9 energies at charge +1 moved by a mean of 0.02 eV (about 1%), 16 at +2 by 0.10 eV (2%), and 10 at higher charges by 0.25 eV (5%), and at worst by 0.53 eV. About a tenth of charged sites have a potential that is centred away from the guest, and can be further off. VASP's r²SCAN, at the same structures, differed from 21 energies of solution by a mean of 0.04 eV (1.5%). A search twice as hard found a site over 0.1 eV lower for 16 of 81 charges, and ended that much higher for 3. Real films have rarer and deeper sites, and other defects, than a few small cells do, and their density may differ.", "film_alone": {"atoms_in_a_cell": {"O": 72, "Ti": 36}, "density_g_per_cm3": 3.83, "r²SCAN_permittivity_at_Γ_as_a_median_of_three_cells": {"static": 33.0, "optical": 5.44}, "gap_at_Γ_eV": {"r²SCAN": 3.01, "r²SCAN+rVV10": 3.01, "PBEsol": 2.63, "HSE06": 4.2, "DD-PBE0": 4.3}}, "definitions": "An energy of solution is that of moving one atom from its own crystal (antiferromagnetic bcc Cr, relaxed in each semilocal method on a dense mesh), or from the vacuum, to the lowest site found in a cell. Any electrons go to or from the middle of that method's gap. A real contact sets another Fermi level, and each eV higher adds the charge × 1 eV, so a negative energy needn't mean that the metal dissolves. A charge is the whole cell's, and needn't be the guest's oxidation state. Its images are corrected by Kumagai and Oba's scheme. Charges from 0 to +4 were tried. A learned potential relaxed over 100 starts in a cell, in its voids and its bonds, and at each charge r²SCAN relaxed the lowest few and some others. In cell 1 r²SCAN also started from low sites found there for Co, In and Au. In cell 2 r²SCAN also started from low sites found there for Au, Ga and Y. In cell 3 r²SCAN also started from low sites found there for Au, Mn and Fe. The guest replaces no atom, so a slow reaction with the film could end lower. A charge has values only if r²SCAN leaves no loose electron, hole or spin in the film in at least half of the cells, though the film's own bonds may take up or give a pair of electrons. A level under 0 or over the gap lies in a band. Two of the film's atoms count as bonded up to 0.33 Å over their covalent radii's sum, unless both are Si, Ge, B or P and they share two or more N, O or C neighbours. A bond is listed as broken or made only if their distance also changes by over 0.5 Å, and a metal's contacts with metals, Si or Ge aren't listed.", "stablest_charge_at_mid-gap": {"r²SCAN": "+3", "r²SCAN+rVV10": "+3", "PBEsol": "+4", "HSE06": "+3", "DD-PBE0": "+3"}, "its_mean_energy_of_solution_eV": {"from_its_crystal": {"r²SCAN": -4.62, "r²SCAN+rVV10": -4.72, "PBEsol": -3.47}, "from_the_free_atom": {"r²SCAN": -8.11, "r²SCAN+rVV10": -8.47, "PBEsol": -8.22, "HSE06": -7.79, "DD-PBE0": -7.67}}, "references'_moments_μB": {"the_free_atom": 6.0, "an_atom_of_its_crystal": {"r²SCAN": 2.4, "r²SCAN+rVV10": 2.4, "PBEsol": 0.0}}, "mean_charge_levels_over_the_valence_edge_eV": {"r²SCAN": {"+4/+3": 1.13}, "r²SCAN+rVV10": {"+4/+3": 1.11}, "PBEsol": {"+4/+3": 1.39}, "HSE06": {"+4/+3": 1.52}, "DD-PBE0": {"+4/+3": 1.73}}, "methods_agree_on": {"the_stablest_charge": false, "the_sign_from_its_crystal": true, "the_sign_from_the_free_atom": true}, "by_charge": {"+3": {"mean_from_its_crystal_eV": {"r²SCAN": -4.62, "r²SCAN+rVV10": -4.72, "PBEsol": -3.4}, "mean_from_the_free_atom_eV": {"r²SCAN": -8.11, "r²SCAN+rVV10": -8.47, "PBEsol": -8.15, "HSE06": -7.79, "DD-PBE0": -7.67}, "r²SCAN_lowest_sites": {"cell 1": {"from_its_crystal_eV": -4.39, "the_same_in_VASP_6.6.1_eV": -4.32, "charge_correction_in_that_eV": 0.38, "film's_bonds_changed": {"broken": {"Ti–O": 4}, "made": {"Ti–O": 3}}, "neighbours_Å": "O 1.92, O 1.95, O 1.97, O 1.98, O 2.00, O 2.15", "guest's_Bader_charge_e": 1.87, "cell's_moment_μB": 3.0, "guest's_Hirshfeld_moment_μB": 2.63, "highest_filled_level": {"over_the_film's_valence_edge_eV": 0.65, "share_on_the_guest": 0.63}, "atoms_within_3.6_Å_of_the_guest_xyz": "O 1.50 0.84 -0.85; O 0.09 1.46 1.29; O -1.57 -0.59 1.03; O -0.41 -1.65 -1.01; O 1.52 -1.14 0.63; O -0.99 1.42 -1.26; Ti -1.18 2.66 0.41; Ti -1.82 -2.34 0.30; Ti 0.79 -1.60 -2.39; Ti 0.80 2.09 -2.00; O 0.38 0.11 -3.04; Ti 3.17 -0.02 -0.24; Ti 1.16 -2.13 2.08; Ti 1.43 1.44 2.59; O -2.82 1.65 0.69; O 1.10 -0.58 3.12; O -0.50 -2.86 1.69; O 2.49 -1.43 -1.86; O 0.37 3.36 -0.66; O 2.98 0.66 1.70; Ti -2.87 0.22 2.12"}, "cell 2": {"from_its_crystal_eV": -4.81, "charge_correction_in_that_eV": 0.42, "film's_bonds_changed": {"broken": {"Ti–O": 1}}, "neighbours_Å": "O 1.93, O 1.97, O 1.99, O 2.01, O 2.08, O 2.22", "guest's_Bader_charge_e": 1.9, "cell's_moment_μB": 3.0, "guest's_Hirshfeld_moment_μB": 2.72, "highest_filled_level": {"over_the_film's_valence_edge_eV": 0.41, "share_on_the_guest": 0.65}, "atoms_within_3.6_Å_of_the_guest_xyz": "O -0.61 -0.64 -1.72; O 1.54 0.27 -1.20; O 0.95 -1.72 0.28; O 0.38 0.78 1.82; O -0.31 2.03 -0.34; O -1.68 -0.76 1.24; O 2.83 0.13 0.80; Ti 2.71 -1.19 -0.58; Ti 0.92 -0.50 -2.85; Ti -0.24 2.74 1.36; Ti -1.64 0.26 2.77; O -1.46 -2.84 -0.63; Ti 2.17 0.51 2.51; Ti -0.56 2.52 -2.20; O -1.95 2.00 1.92; Ti 0.24 -3.39 0.30; O -2.06 1.43 -2.40; Ti -1.57 -2.17 -2.35"}, "cell 3": {"from_its_crystal_eV": -4.66, "charge_correction_in_that_eV": 0.29, "film's_bonds_changed": {"broken": {"Ti–O": 3}, "made": {"Ti–O": 2}}, "neighbours_Å": "O 1.91, O 1.95, O 1.98, O 1.99, O 1.99, O 2.02", "guest's_Bader_charge_e": 1.88, "cell's_moment_μB": 3.0, "guest's_Hirshfeld_moment_μB": 2.62, "highest_filled_level": {"over_the_film's_valence_edge_eV": 0.69, "share_on_the_guest": 0.65}, "atoms_within_3.6_Å_of_the_guest_xyz": "O -1.30 -1.40 0.16; O 1.20 1.31 -0.79; O -1.65 1.05 -0.30; O -0.42 -0.48 -1.88; O 0.27 0.28 1.95; O 1.58 -1.16 0.46; Ti -2.20 -0.69 -1.41; Ti 2.90 0.42 -0.30; Ti 0.88 -1.52 2.39; Ti 0.65 0.66 -2.92; O 2.20 -0.45 -2.24; Ti -2.48 -1.37 1.56; O -0.74 -2.50 2.16; O 2.85 1.18 1.48; O -0.35 2.27 -2.55; Ti 0.72 3.16 -1.13; Ti 1.34 1.74 2.73; O 0.50 3.41 0.72; Ti -3.01 1.90 0.52"}}}, "+4": {"mean_from_its_crystal_eV": {"r²SCAN": -4.25, "r²SCAN+rVV10": -4.33, "PBEsol": -3.47}, "mean_from_the_free_atom_eV": {"r²SCAN": -7.74, "r²SCAN+rVV10": -8.08, "PBEsol": -8.22, "HSE06": -7.21, "DD-PBE0": -7.25}, "r²SCAN_lowest_sites": {"cell 1": {"from_its_crystal_eV": -4.13, "the_same_in_VASP_6.6.1_eV": -4.05, "charge_correction_in_that_eV": 0.63, "film's_bonds_changed": {"broken": {"Ti–O": 6}, "made": {"Ti–O": 5}}, "neighbours_Å": "O 1.77, O 1.80, O 1.81, O 1.86, O 2.00", "guest's_Bader_charge_e": 2.04, "cell's_moment_μB": 2.0, "guest's_Hirshfeld_moment_μB": 1.8, "highest_filled_level": {"over_the_film's_valence_edge_eV": 0.39, "share_on_the_guest": 0.54}, "lowest_empty_level": {"over_the_film's_valence_edge_eV": 1.85, "share_on_the_guest": 0.56}, "atoms_within_3.6_Å_of_the_guest_xyz": "O 0.47 -0.96 -1.41; O 1.18 1.36 -0.07; O -1.19 1.24 -0.58; O -0.86 -0.47 1.59; O 1.49 -1.01 0.87; Ti 2.75 0.16 -0.54; Ti -0.13 2.94 -0.55; Ti 1.57 -2.60 -0.31; Ti 0.94 -0.71 2.83; O -0.16 -3.18 0.25; O 0.94 1.16 2.83; Ti -2.44 -0.01 2.48; O -0.86 1.02 -3.22; O 2.30 1.07 -2.41; Ti -2.23 1.67 -2.15; O -0.41 3.28 1.25; O 3.02 -1.58 -1.03; O -2.48 -2.56 0.28"}, "cell 2": {"from_its_crystal_eV": -4.31, "charge_correction_in_that_eV": 0.57, "film's_bonds_changed": {"broken": {"Ti–O": 5}, "made": {"Ti–O": 4}}, "neighbours_Å": "O 1.78, O 1.82, O 1.91, O 1.95, O 1.99, O 2.07", "guest's_Bader_charge_e": 2.08, "cell's_moment_μB": 2.0, "guest's_Hirshfeld_moment_μB": 1.84, "highest_filled_level": {"over_the_film's_valence_edge_eV": 0.22, "share_on_the_guest": 0.54}, "lowest_empty_level": {"over_the_film's_valence_edge_eV": 1.34, "share_on_the_guest": 0.6}, "atoms_within_3.6_Å_of_the_guest_xyz": "O 1.66 -0.33 0.52; O -0.70 0.41 1.63; O 0.04 -0.80 -1.74; O 0.38 1.81 -0.62; O -0.33 -1.84 0.68; O -1.96 0.23 -0.63; Ti -0.84 -1.13 2.48; Ti 1.48 -2.35 0.78; Ti -1.34 2.60 -0.84; Ti -1.78 -0.21 -2.63; Ti 2.15 2.22 -1.49; O 1.87 0.99 -2.71; O 1.41 -3.03 -0.95; O -2.68 -1.59 1.58; Ti -0.28 -2.96 -1.90; O -1.71 1.76 -2.53"}, "cell 3": {"from_its_crystal_eV": -4.3, "charge_correction_in_that_eV": 0.75, "film's_bonds_changed": {"broken": {"Ti–O": 7}, "made": {"Ti–O": 5}}, "neighbours_Å": "O 1.76, O 1.79, O 1.82, O 1.86, O 1.98", "guest's_Bader_charge_e": 2.09, "cell's_moment_μB": 2.0, "guest's_Hirshfeld_moment_μB": 1.79, "highest_filled_level": {"over_the_film's_valence_edge_eV": 0.34, "share_on_the_guest": 0.57}, "lowest_empty_level": {"over_the_film's_valence_edge_eV": 1.92, "share_on_the_guest": 0.56}, "atoms_within_3.6_Å_of_the_guest_xyz": "O 0.54 1.29 -1.07; O -1.30 0.15 1.22; O 0.38 -1.63 -0.71; O 1.32 0.17 1.30; O -1.61 -0.06 -1.16; Ti -3.09 -0.02 0.23; Ti 1.94 1.29 -2.26; Ti -1.64 -2.24 -1.70; O -2.65 -2.01 -0.07; Ti 1.36 -2.23 -2.18; O 1.30 -0.63 -3.13; Ti 1.48 -0.89 3.03; Ti 2.91 1.26 1.48; O -0.43 -1.37 3.23; O 3.24 0.43 -1.42; Ti -2.06 0.74 -2.84"}}}}, "charges_with_no_value": {"0": "In r²SCAN an electron lies in the film, away from the guest, in most or all of the cells.", "+1": "In r²SCAN an electron lies in the film, away from the guest, in most or all of the cells.", "+2": "In r²SCAN an electron lies in the film, away from the guest, in most or all of the cells."}, "run_times": ["relaxations with a learned potential, and not DFT, 30 runs (109 atoms): 4 to 22 s each on one shared H100.", "relaxations at each charge, in r²SCAN at the searches' cutoff, in our DFT code, 3 runs (109 atoms): 169 to 225 s each on one H100.", "relaxations at each charge, in r²SCAN at the searches' cutoff, in our DFT code, 7 runs (109 atoms): 372 to 1,127 s each on 4 vCPUs (AMD EPYC 9755).", "relaxations of the film with the guest taken out, in r²SCAN at the searches' cutoff, in our DFT code, 5 runs (108 atoms): 174 to 259 s each on 4 vCPUs (AMD EPYC 9755).", "single points in r²SCAN, with the search for lower states, in our DFT code, 5 runs (108 atoms): 88 to 197 s each on 8 vCPUs (AMD EPYC 9755).", "single points in r²SCAN, then r²SCAN+rVV10, then PBEsol, with the search for lower states, in our DFT code, 9 runs (108 to 109 atoms): 77 to 689 s each on 8 vCPUs (AMD EPYC, AMD EPYC 9755).", "single points in HSE06, then DD-PBE0, with the search for lower states, in our DFT code, 3 runs (108 atoms): 14 to 15 s each on one H200.", "single points in HSE06, then DD-PBE0, with the search for lower states, in our DFT code, 6 runs (109 atoms): 24 to 51 s each on one H100.", "the free atom in r²SCAN, in our DFT code (1 atoms): 26 s on 8 vCPUs (AMD EPYC).", "the free atom in r²SCAN+rVV10, in our DFT code (1 atoms): 35 s on 8 vCPUs (AMD EPYC).", "the free atom in PBEsol, in our DFT code (1 atoms): 19 s on 8 vCPUs (AMD EPYC).", "the free atom in HSE06, in our DFT code (1 atoms): 29 s on 8 vCPUs (AMD EPYC).", "the free atom in DD-PBE0, in our DFT code (1 atoms): 36 s on 8 vCPUs (AMD EPYC 9755).", "the guest's own crystal, relaxed in r²SCAN, in our DFT code (2 atoms): 11 s on 8 vCPUs (AMD EPYC).", "the guest's own crystal, relaxed in r²SCAN+rVV10, in our DFT code (2 atoms): 11 s on 8 vCPUs (AMD EPYC).", "the guest's own crystal, relaxed in PBEsol, in our DFT code (2 atoms): 16 s on 8 vCPUs (AMD EPYC)."]}